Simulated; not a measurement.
{"formula": "Li2NiMn2O6", "space_group": "Cmce", "property": "band gap", "method": {"name": "HSE06, without phonons or spin–orbit coupling", "program": "dft", "known_error": "In our tests on 44 magnetic insulators of 3d metals, HSE06 missed the measured gap, mostly an edge of absorption, by 0.7 eV on average, and was usually too wide."}, "notes": ["HSE06's band edges were sought on its k-mesh, at points where the ground state's bands lie at or near their edges, and where its own levels pointed to a narrower gap. So a place that symmetry doesn't fix is usually taken from those bands, and is only rough.", "Excitations within a partly filled d shell can absorb light far below this gap.", "Coordinates of k are in the reciprocal axes of the conventional cell.", "The remaining notes are on the crystal's structure and ground state.", "r²SCAN+U can choose the wrong magnetic order, or give one to a crystal that really has none."], "caution": "The crystal's structure or ground state is in some doubt; see the notes after the results.", "structure": {"cell": {"a": 8.635, "b": 4.976, "c": 10.087}, "sites": [["Li", "8e", 0.25, 0.0802, 0.25], ["Ni", "4a", 0, 0, 0], ["Mn", "8d", 0.3372, 0, 0], ["O", "8f", 0, 0.1483, 0.5992], ["O", "16g", 0.1812, 0.1778, 0.8951]], "relaxed_in": "r²SCAN+U (U = 2.4 eV on Ni and 1.7 eV on Mn)", "starting_structure": "a measured one from the Crystallography Open Database"}, "values": {"band_gap_eV": 3.22, "gap_type": "indirect", "valence_top_at": "zone-boundary point k = (0, 0, 0.5)", "conduction_bottom_at": "near k = (1, 0.33, 0.33)", "least_direct_gap_eV": 3.31, "least_direct_gap_at": "zone-boundary point k = (0.5, 0.5, 0.5)", "sizes_of_the_largest_moments_within_atomic_spheres_μB": {"Mn": 2.64, "Ni": 1.67}}, "ground_state": {"method": "r²SCAN+U", "program": "dft", "energy_above_hull_meV_per_atom": 85, "band_gap_eV": 2.1, "magnetic_order": "antiferromagnetic", "kind_of_order_is_decided_in_this_method": false}, "notes_on_the_results": {"notes": ["The remaining notes are on the crystal's structure and ground state.", "The magnetic order is undecided, since the lowest states are too close to rank with confidence.", "The gap depends on the order: in r²SCAN+U and on the same k-points, another state, with a net moment of 4.0 μB per formula unit, has a gap that is 0.07 eV narrower."]}, "run_times": {"this_property": ["HSE06 single point with band energies (22 atoms, 30 k-points, bands at 6 k-points, spin-polarised): 61 s on 16 vCPUs (AMD EPYC)."]}}